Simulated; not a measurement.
{"formula": "BaGeF6", "space_group": "R-3m", "property": "point defect", "of": {"defect": "Y on Ba's site"}, "method": {"name": "HSE06 supercell at one k-point, with the atoms held where r²SCAN left them after a search in PBEsol, and corrected for its size", "program": "VASP 6.6.1, with our DFT code for the band gap and the permittivities, and pydefect 0.10.1 for the correction", "known_error": "Twenty donors' levels were 0.13 eV from measured ones on average, but the eight deeper than 0.1 eV were 0.3 off and the worst 1.2."}, "notes": ["Charges from +1 to −1 were calculated, in a supercell of 64 atoms whose images lie 9.7 Å apart. There, at one mean-value k-point, away from Γ, VASP relaxed twelve defect structures with PBEsol, and then, with r²SCAN, the best at each charge that the defect held. A relaxation stops, often at its first step in the second functional, once it is predicted to gain under 4 meV more in the first or 8 meV in the second, and that gain is counted. One that runs out of steps may have up to 50 meV left. The size correction (after Kumagai and Oba) uses a static permittivity of 7.4 to 7.7 by axis.", "This Y has its usual valence at a charge of +1, so at −1 the last electrons may be trapped on the host's atoms beside it. Only the nearest neighbours are listed, so longer bonds may be left out.", "The remaining notes are on the crystal's structure and ground state.", "The gap of a halide in r²SCAN is typically 25 to 35% too narrow, by our tests."], "caution": "Some of these results are doubtful; see the notes after them.", "values": {"host_band_gap_eV": 8.56, "stable_charges": [1, -1], "transition_levels": [{"charges": "+1/-1", "above_valence_band_eV": 5.98, "below_conduction_band_eV": 2.59}]}, "structure": {"cell": {"a": 7.341, "c": 7.107}, "sites": [["Ba", "3a", 0, 0, 0], ["Ge", "3b", 0, 0, 0.5], ["F", "18h", 0.1137, 0.8863, 0.6515]], "relaxed_in": "r²SCAN", "starting_structure": "a measured one from the Crystallography Open Database"}, "ground_state": {"method": "r²SCAN", "program": "our DFT code", "energy_above_hull_meV_per_atom": 0, "magnetic_order": "none"}, "notes_on_the_results": {"notes": ["VASP then ran HSE06 on three of the defect's structures and on the perfect cell, with the atoms held. Those are the states that were stable in r²SCAN or might become so, and the hybrid hasn't tested any other charge. The valence-band top is the perfect cell's highest level, moved by r²SCAN's step from its k-point to the true top, and the gap of 8.6 eV is HSE06's by our DFT code.", "As the Fermi level rises through the gap, the defect's charge goes from +1 to −1. (+1/−1) lies 5.98 eV above the valence-band top and 2.59 eV below the conduction-band bottom. It takes more than one electron at once (negative U), and there the charge 0 lies 0.77 eV higher.", "Counting from the valence-band top, the study from r²SCAN's energies, in the same gap, has (+1/0) at 5.64 eV; (0/−1) unsettled at 6.38 eV. That study's energy at a charge of 0 isn't plain r²SCAN's, whose self-interaction tends to spread a carrier. The trapped electron's energy is taken from its orbital, as calculated in the same structure without that carrier. Not all of that study's levels are settled.", "At a charge of +1, it has 10 F at 2.26 to 2.97 Å, where Ba had 12 F at 2.79 to 2.87 Å (of which 2 F are now 3.00 to 3.23 Å away), and lies 0.4 Å off the site. At a charge of −1, it has 7 F at 2.07 to 2.68 Å, where Ba had 12 F at 2.79 to 2.87 Å (of which 5 F are now 3.06 to 3.48 Å away), and lies 0.6 Å off the site, and one F atom has moved 1.2 Å towards the defect's site.", "With self-interaction taken out, the study in r²SCAN traps an electron 2.93 eV from the conduction-band bottom, at a charge of 0. Methods can differ by half an eV or more on such a carrier, even on one structure.", "At a charge of −1 at least one starting structure didn't settle, or rearranged the whole cell, and is left out.", "HSE06 often makes so wide a gap too narrow, by a few tenths of an eV or, in the widest, by over 2 eV, so levels may lie further from one edge or both than is given, and one just inside the true gap may be missed."]}, "run_times": {"this_property": ["Our DFT code, r²SCAN single point (8 atoms, 100 k-points): 8 s on 4 vCPUs (AMD EPYC).", "Our DFT code, HSE06 single point (8 atoms, 54 k-points): 12 s on 16 vCPUs (AMD EPYC).", "Our DFT code, r²SCAN single point with band energies (8 atoms, 160 k-points, bands at 4 k-points): 9 s on 4 vCPUs (AMD EPYC).", "Our DFT code, r²SCAN DFPT Γ-point phonons, permittivity and Born charges with their ground state (8 atoms, 100 k-points, further k-points of its own for the field's response): 12 s on 16 vCPUs (AMD EPYC).", "pydefect, finite-size charge corrections, 17 runs: 2 to 3 s each on 4 vCPUs (AMD EPYC), summing to 41 s.", "Its runs, timed or not, include those on the perfect crystal, and the semilocal search for the defect's structures."]}}